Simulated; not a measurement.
{"series": "A molecule breaks one of a surface atom's bonds (the proton's relay: none; the surface: amorphous SiO₂ with 2.1 OSiMe₃ and 2.1 OH per nm²; the site: 2; the bond: to *O (a back bond); the atom's end groups: (OH); the atom's bonds to the solid: 3)", "what_changes": "the etchant", "about": "These values are gathered from the members' own records, and the series may have further members that aren't given here. A pair of members is compared in the methods that have both. The methods disagree on it if two put it in opposite orders, each by more than any stated margin, and it's otherwise too close to tell if one is within that margin. Signs are counted likewise. A percentage is null where the mean size is within the margin. Agreement between methods doesn't show that they're right.", "quantities": [{"quantity": "the barrier from the lowest earlier minimum on the surface to the saddle, in eV", "methods_and_checks": ["Plane-wave PAW DFT on slabs in VASP 6.6.1, with no zero-point terms. A learned potential proposed the structures, r²SCAN+rVV10 converged them, and any other method is a single point on those. Where 17 saddles from the same search were set against experiments, mostly for small molecules on silicon and metals, r²SCAN+rVV10's energy from the gas was off by 0.38 eV on average (70% of their mean size), and too low in 16. Against seven measured activation energies of eliminations from silanes, halodisilanes and germanes in the gas, r²SCAN+rVV10 with zero-point terms was off by 0.18 eV on average (8%), and missed our mark on the changes between like reactions (0.28 eV off, or about 100% of their mean size). On those molecules ωB97M-V (7%) and CCSD(T) (5%) met our marks. The highest step of one atom's removal didn't predict the measured activation energies of eight whole etches of Si and SiO₂, and missed our mark. Three of those, all by halogens or their atoms, had a stage for which no path to a stable product was found, and the other five were off by 0.8 eV on average (about 80%). These checks, and any counts of repeated searches, are from calculations in our DFT code, another code. The quickest 26 of 28 steps that were searched afresh in both codes had the same sort of outcome, though in one a search found only a part of the path. Their r²SCAN+rVV10 barriers and other energies differed by a mean 0.018 eV (under 2%), and by at most 0.05 eV but for two reaction energies (0.13 and 0.28 eV), whose searches probably found different products. The other 2 weren't compared. RPBE has no dispersion term, so can put a state that dispersion binds, as it does a large adsorbed molecule, far too high. The methods' agreement is therefore also counted without it. A value “on a cluster” is a hybrid's on the slab, corrected to the named method on a cluster that is cut from it, and so isn't independent of that hybrid's."], "members": [{"member": "HCl", "note": "Its own record lists a doubt. Its path ends with the new Cl under its Si, pointing into the solid, and any barrier to the etchant's getting there wasn't calculated.", "r²SCAN+rVV10": 1.98, "CCSD(T) on a cluster": 2.25, "HSE06-D3(BJ)": 2.06, "rev-vdW-DF2": 1.92, "RPBE": 2.04, "ωB97M-V on a cluster": 2.09}, {"member": "HF", "note": "Its own record lists a doubt.", "r²SCAN+rVV10": 1.51, "HSE06-D3(BJ)": 1.55, "rev-vdW-DF2": 1.42, "RPBE": 1.56}, {"member": "H₂O", "note": "Its own record lists a doubt.", "r²SCAN+rVV10": 1.55, "CCSD(T) on a cluster": 1.65, "HSE06-D3(BJ)": 1.57, "rev-vdW-DF2": 1.45, "RPBE": 1.41, "ωB97M-V on a cluster": 1.54}], "agreement": {"margin": 0.03, "all methods but CCSD(T) on a cluster and RPBE and ωB97M-V on a cluster": {"on_each_member's_sign": {"agree": 3, "disagree": 0}, "on_each_pair's_order": {"agree": 2, "disagree": 0, "too_close_to_tell": 1}}, "all methods": {"on_each_member's_sign": {"agree": 3, "disagree": 0}, "on_each_pair's_order": {"agree": 2, "disagree": 1}}, "HSE06-D3(BJ) against r²SCAN+rVV10": {"on_each_member's_sign": {"agree": 3, "disagree": 0}, "on_each_pair's_order": {"agree": 2, "disagree": 0, "too_close_to_tell": 1}, "mean_difference": 0.0467, "mean_absolute_difference_as_percent_of_the_mean_size": 2.8, "mean_absolute_difference_in_changes_between_members_as_percent_of_their_mean_size": 12.8}, "rev-vdW-DF2 against r²SCAN+rVV10": {"on_each_member's_sign": {"agree": 3, "disagree": 0}, "on_each_pair's_order": {"agree": 2, "disagree": 0, "too_close_to_tell": 1}, "mean_difference": -0.0833, "mean_absolute_difference_as_percent_of_the_mean_size": 5.0, "mean_absolute_difference_in_changes_between_members_as_percent_of_their_mean_size": 8.5}, "RPBE against r²SCAN+rVV10": {"on_each_member's_sign": {"agree": 3, "disagree": 0}, "on_each_pair's_order": {"agree": 2, "disagree": 1}, "mean_difference": -0.01, "mean_absolute_difference_as_percent_of_the_mean_size": 5.0, "mean_absolute_difference_in_changes_between_members_as_percent_of_their_mean_size": 42.6}, "CCSD(T) on a cluster against r²SCAN+rVV10": {"on_each_member's_sign": {"agree": 2, "disagree": 0}, "on_each_pair's_order": {"agree": 1, "disagree": 0}, "mean_difference": 0.185, "mean_absolute_difference_as_percent_of_the_mean_size": 10.5, "mean_absolute_difference_in_changes_between_members_as_percent_of_their_mean_size": 39.5}, "ωB97M-V on a cluster against r²SCAN+rVV10": {"on_each_member's_sign": {"agree": 2, "disagree": 0}, "on_each_pair's_order": {"agree": 1, "disagree": 0}, "mean_difference": 0.05, "mean_absolute_difference_as_percent_of_the_mean_size": 3.4, "mean_absolute_difference_in_changes_between_members_as_percent_of_their_mean_size": 27.9}}}, {"quantity": "the largest rise on the whole way from the reactants to the products, any desorption included, in eV", "methods_and_checks": ["Plane-wave PAW DFT on slabs in VASP 6.6.1, with no zero-point terms. A learned potential proposed the structures, r²SCAN+rVV10 converged them, and any other method is a single point on those. Where 17 saddles from the same search were set against experiments, mostly for small molecules on silicon and metals, r²SCAN+rVV10's energy from the gas was off by 0.38 eV on average (70% of their mean size), and too low in 16. Against seven measured activation energies of eliminations from silanes, halodisilanes and germanes in the gas, r²SCAN+rVV10 with zero-point terms was off by 0.18 eV on average (8%), and missed our mark on the changes between like reactions (0.28 eV off, or about 100% of their mean size). On those molecules ωB97M-V (7%) and CCSD(T) (5%) met our marks. The highest step of one atom's removal didn't predict the measured activation energies of eight whole etches of Si and SiO₂, and missed our mark. Three of those, all by halogens or their atoms, had a stage for which no path to a stable product was found, and the other five were off by 0.8 eV on average (about 80%). These checks, and any counts of repeated searches, are from calculations in our DFT code, another code. The quickest 26 of 28 steps that were searched afresh in both codes had the same sort of outcome, though in one a search found only a part of the path. Their r²SCAN+rVV10 barriers and other energies differed by a mean 0.018 eV (under 2%), and by at most 0.05 eV but for two reaction energies (0.13 and 0.28 eV), whose searches probably found different products. The other 2 weren't compared. RPBE has no dispersion term, so can put a state that dispersion binds, as it does a large adsorbed molecule, far too high. The methods' agreement is therefore also counted without it. A value “on a cluster” is a hybrid's on the slab, corrected to the named method on a cluster that is cut from it, and so isn't independent of that hybrid's."], "members": [{"member": "HCl", "note": "Its own record lists a doubt. Its path ends with the new Cl under its Si, pointing into the solid, and any barrier to the etchant's getting there wasn't calculated.", "r²SCAN+rVV10": 1.98, "CCSD(T) on a cluster": 2.25, "HSE06-D3(BJ)": 2.06, "rev-vdW-DF2": 1.92, "RPBE": 2.35, "ωB97M-V on a cluster": 2.09}, {"member": "HF", "note": "Its own record lists a doubt.", "r²SCAN+rVV10": 1.51, "HSE06-D3(BJ)": 1.55, "rev-vdW-DF2": 1.42, "RPBE": 1.56}, {"member": "H₂O", "note": "Its own record lists a doubt.", "r²SCAN+rVV10": 1.55, "CCSD(T) on a cluster": 1.65, "HSE06-D3(BJ)": 1.57, "rev-vdW-DF2": 1.45, "RPBE": 1.41, "ωB97M-V on a cluster": 1.54}], "agreement": {"margin": 0.03, "all methods but CCSD(T) on a cluster and RPBE and ωB97M-V on a cluster": {"on_each_member's_sign": {"agree": 3, "disagree": 0}, "on_each_pair's_order": {"agree": 2, "disagree": 0, "too_close_to_tell": 1}}, "all methods": {"on_each_member's_sign": {"agree": 3, "disagree": 0}, "on_each_pair's_order": {"agree": 2, "disagree": 1}}, "HSE06-D3(BJ) against r²SCAN+rVV10": {"on_each_member's_sign": {"agree": 3, "disagree": 0}, "on_each_pair's_order": {"agree": 2, "disagree": 0, "too_close_to_tell": 1}, "mean_difference": 0.0467, "mean_absolute_difference_as_percent_of_the_mean_size": 2.8, "mean_absolute_difference_in_changes_between_members_as_percent_of_their_mean_size": 12.8}, "rev-vdW-DF2 against r²SCAN+rVV10": {"on_each_member's_sign": {"agree": 3, "disagree": 0}, "on_each_pair's_order": {"agree": 2, "disagree": 0, "too_close_to_tell": 1}, "mean_difference": -0.0833, "mean_absolute_difference_as_percent_of_the_mean_size": 5.0, "mean_absolute_difference_in_changes_between_members_as_percent_of_their_mean_size": 8.5}, "RPBE against r²SCAN+rVV10": {"on_each_member's_sign": {"agree": 3, "disagree": 0}, "on_each_pair's_order": {"agree": 2, "disagree": 1}, "mean_difference": 0.0933, "mean_absolute_difference_as_percent_of_the_mean_size": 11.1, "mean_absolute_difference_in_changes_between_members_as_percent_of_their_mean_size": 108.5}, "CCSD(T) on a cluster against r²SCAN+rVV10": {"on_each_member's_sign": {"agree": 2, "disagree": 0}, "on_each_pair's_order": {"agree": 1, "disagree": 0}, "mean_difference": 0.185, "mean_absolute_difference_as_percent_of_the_mean_size": 10.5, "mean_absolute_difference_in_changes_between_members_as_percent_of_their_mean_size": 39.5}, "ωB97M-V on a cluster against r²SCAN+rVV10": {"on_each_member's_sign": {"agree": 2, "disagree": 0}, "on_each_pair's_order": {"agree": 1, "disagree": 0}, "mean_difference": 0.05, "mean_absolute_difference_as_percent_of_the_mean_size": 3.4, "mean_absolute_difference_in_changes_between_members_as_percent_of_their_mean_size": 27.9}}}, {"quantity": "the saddle's energy from the gas, in eV", "methods_and_checks": ["Plane-wave PAW DFT on slabs in VASP 6.6.1, with no zero-point terms. A learned potential proposed the structures, r²SCAN+rVV10 converged them, and any other method is a single point on those. Where 17 saddles from the same search were set against experiments, mostly for small molecules on silicon and metals, r²SCAN+rVV10's energy from the gas was off by 0.38 eV on average (70% of their mean size), and too low in 16. Against seven measured activation energies of eliminations from silanes, halodisilanes and germanes in the gas, r²SCAN+rVV10 with zero-point terms was off by 0.18 eV on average (8%), and missed our mark on the changes between like reactions (0.28 eV off, or about 100% of their mean size). On those molecules ωB97M-V (7%) and CCSD(T) (5%) met our marks. The highest step of one atom's removal didn't predict the measured activation energies of eight whole etches of Si and SiO₂, and missed our mark. Three of those, all by halogens or their atoms, had a stage for which no path to a stable product was found, and the other five were off by 0.8 eV on average (about 80%). These checks, and any counts of repeated searches, are from calculations in our DFT code, another code. The quickest 26 of 28 steps that were searched afresh in both codes had the same sort of outcome, though in one a search found only a part of the path. Their r²SCAN+rVV10 barriers and other energies differed by a mean 0.018 eV (under 2%), and by at most 0.05 eV but for two reaction energies (0.13 and 0.28 eV), whose searches probably found different products. The other 2 weren't compared. RPBE has no dispersion term, so can put a state that dispersion binds, as it does a large adsorbed molecule, far too high. The methods' agreement is therefore also counted without it. A value “on a cluster” is a hybrid's on the slab, corrected to the named method on a cluster that is cut from it, and so isn't independent of that hybrid's."], "members": [{"member": "HCl", "note": "Its own record lists a doubt. Its path ends with the new Cl under its Si, pointing into the solid, and any barrier to the etchant's getting there wasn't calculated.", "r²SCAN+rVV10": 1.67, "CCSD(T) on a cluster": 1.94, "HSE06-D3(BJ)": 1.73, "rev-vdW-DF2": 1.62, "RPBE": 2.35, "ωB97M-V on a cluster": 1.78}, {"member": "HF", "note": "Its own record lists a doubt.", "r²SCAN+rVV10": 0.94, "CCSD(T) on a cluster": 1.2, "HSE06-D3(BJ)": 1.09, "rev-vdW-DF2": 0.93, "RPBE": 1.4, "ωB97M-V on a cluster": 1.08}, {"member": "H₂O", "note": "Its own record lists a doubt.", "r²SCAN+rVV10": 0.96, "CCSD(T) on a cluster": 1.19, "HSE06-D3(BJ)": 1.09, "rev-vdW-DF2": 0.95, "RPBE": 1.41, "ωB97M-V on a cluster": 1.07}], "agreement": {"margin": 0.03, "all methods but CCSD(T) on a cluster and RPBE and ωB97M-V on a cluster": {"on_each_member's_sign": {"agree": 3, "disagree": 0}, "on_each_pair's_order": {"agree": 2, "disagree": 0, "too_close_to_tell": 1}}, "all methods": {"on_each_member's_sign": {"agree": 3, "disagree": 0}, "on_each_pair's_order": {"agree": 2, "disagree": 0, "too_close_to_tell": 1}}, "HSE06-D3(BJ) against r²SCAN+rVV10": {"on_each_member's_sign": {"agree": 3, "disagree": 0}, "on_each_pair's_order": {"agree": 2, "disagree": 0, "too_close_to_tell": 1}, "mean_difference": 0.113, "mean_absolute_difference_as_percent_of_the_mean_size": 9.5, "mean_absolute_difference_in_changes_between_members_as_percent_of_their_mean_size": 12.3}, "rev-vdW-DF2 against r²SCAN+rVV10": {"on_each_member's_sign": {"agree": 3, "disagree": 0}, "on_each_pair's_order": {"agree": 2, "disagree": 0, "too_close_to_tell": 1}, "mean_difference": -0.0233, "mean_absolute_difference_as_percent_of_the_mean_size": 2.0, "mean_absolute_difference_in_changes_between_members_as_percent_of_their_mean_size": 5.5}, "CCSD(T) on a cluster against r²SCAN+rVV10": {"on_each_member's_sign": {"agree": 3, "disagree": 0}, "on_each_pair's_order": {"agree": 2, "disagree": 0, "too_close_to_tell": 1}, "mean_difference": 0.253, "mean_absolute_difference_as_percent_of_the_mean_size": 21.3, "mean_absolute_difference_in_changes_between_members_as_percent_of_their_mean_size": 5.5}, "RPBE against r²SCAN+rVV10": {"on_each_member's_sign": {"agree": 3, "disagree": 0}, "on_each_pair's_order": {"agree": 2, "disagree": 0, "too_close_to_tell": 1}, "mean_difference": 0.53, "mean_absolute_difference_as_percent_of_the_mean_size": 44.5, "mean_absolute_difference_in_changes_between_members_as_percent_of_their_mean_size": 31.5}, "ωB97M-V on a cluster against r²SCAN+rVV10": {"on_each_member's_sign": {"agree": 3, "disagree": 0}, "on_each_pair's_order": {"agree": 2, "disagree": 0, "too_close_to_tell": 1}, "mean_difference": 0.12, "mean_absolute_difference_as_percent_of_the_mean_size": 10.1, "mean_absolute_difference_in_changes_between_members_as_percent_of_their_mean_size": 4.1}}}, {"quantity": "the adsorption energy, in eV", "methods_and_checks": ["Plane-wave PAW DFT on slabs in VASP 6.6.1, with no zero-point terms. A learned potential proposed the structures, r²SCAN+rVV10 converged them, and any other method is a single point on those. Where 17 saddles from the same search were set against experiments, mostly for small molecules on silicon and metals, r²SCAN+rVV10's energy from the gas was off by 0.38 eV on average (70% of their mean size), and too low in 16. Against seven measured activation energies of eliminations from silanes, halodisilanes and germanes in the gas, r²SCAN+rVV10 with zero-point terms was off by 0.18 eV on average (8%), and missed our mark on the changes between like reactions (0.28 eV off, or about 100% of their mean size). On those molecules ωB97M-V (7%) and CCSD(T) (5%) met our marks. The highest step of one atom's removal didn't predict the measured activation energies of eight whole etches of Si and SiO₂, and missed our mark. Three of those, all by halogens or their atoms, had a stage for which no path to a stable product was found, and the other five were off by 0.8 eV on average (about 80%). These checks, and any counts of repeated searches, are from calculations in our DFT code, another code. The quickest 26 of 28 steps that were searched afresh in both codes had the same sort of outcome, though in one a search found only a part of the path. Their r²SCAN+rVV10 barriers and other energies differed by a mean 0.018 eV (under 2%), and by at most 0.05 eV but for two reaction energies (0.13 and 0.28 eV), whose searches probably found different products. The other 2 weren't compared. RPBE has no dispersion term, so can put a state that dispersion binds, as it does a large adsorbed molecule, far too high. The methods' agreement is therefore also counted without it. A value “on a cluster” is a hybrid's on the slab, corrected to the named method on a cluster that is cut from it, and so isn't independent of that hybrid's."], "members": [{"member": "HCl", "note": "Its own record lists a doubt. Its path ends with the new Cl under its Si, pointing into the solid, and any barrier to the etchant's getting there wasn't calculated.", "r²SCAN+rVV10": -0.32, "CCSD(T) on a cluster": -0.31, "HSE06-D3(BJ)": -0.32, "rev-vdW-DF2": -0.3, "RPBE": 0.31, "ωB97M-V on a cluster": -0.31}, {"member": "HF", "note": "Its own record lists a doubt.", "r²SCAN+rVV10": -0.57, "HSE06-D3(BJ)": -0.46, "rev-vdW-DF2": -0.48, "RPBE": -0.16}, {"member": "H₂O", "note": "Its own record lists a doubt.", "r²SCAN+rVV10": -0.59, "CCSD(T) on a cluster": -0.46, "HSE06-D3(BJ)": -0.48, "rev-vdW-DF2": -0.51, "RPBE": 0.01, "ωB97M-V on a cluster": -0.48}], "agreement": {"margin": 0.03, "all methods but CCSD(T) on a cluster and RPBE and ωB97M-V on a cluster": {"on_each_member's_sign": {"agree": 3, "disagree": 0}, "on_each_pair's_order": {"agree": 2, "disagree": 0, "too_close_to_tell": 1}}, "all methods": {"on_each_member's_sign": {"agree": 1, "disagree": 1, "too_close_to_tell": 1}, "on_each_pair's_order": {"agree": 2, "disagree": 0, "too_close_to_tell": 1}}, "HSE06-D3(BJ) against r²SCAN+rVV10": {"on_each_member's_sign": {"agree": 3, "disagree": 0}, "on_each_pair's_order": {"agree": 2, "disagree": 0, "too_close_to_tell": 1}, "mean_difference": 0.0733, "mean_absolute_difference_as_percent_of_the_mean_size": 14.9, "mean_absolute_difference_in_changes_between_members_as_percent_of_their_mean_size": 40.7}, "rev-vdW-DF2 against r²SCAN+rVV10": {"on_each_member's_sign": {"agree": 3, "disagree": 0}, "on_each_pair's_order": {"agree": 2, "disagree": 0, "too_close_to_tell": 1}, "mean_difference": 0.0633, "mean_absolute_difference_as_percent_of_the_mean_size": 12.8, "mean_absolute_difference_in_changes_between_members_as_percent_of_their_mean_size": 25.9}, "RPBE against r²SCAN+rVV10": {"on_each_member's_sign": {"agree": 1, "disagree": 1, "too_close_to_tell": 1}, "on_each_pair's_order": {"agree": 2, "disagree": 0, "too_close_to_tell": 1}, "mean_difference": 0.547, "mean_absolute_difference_as_percent_of_the_mean_size": 110.8, "mean_absolute_difference_in_changes_between_members_as_percent_of_their_mean_size": 81.5}, "CCSD(T) on a cluster against r²SCAN+rVV10": {"on_each_member's_sign": {"agree": 2, "disagree": 0}, "on_each_pair's_order": {"agree": 1, "disagree": 0}, "mean_difference": 0.07, "mean_absolute_difference_as_percent_of_the_mean_size": 15.4, "mean_absolute_difference_in_changes_between_members_as_percent_of_their_mean_size": 44.4}, "ωB97M-V on a cluster against r²SCAN+rVV10": {"on_each_member's_sign": {"agree": 2, "disagree": 0}, "on_each_pair's_order": {"agree": 1, "disagree": 0}, "mean_difference": 0.06, "mean_absolute_difference_as_percent_of_the_mean_size": 13.2, "mean_absolute_difference_in_changes_between_members_as_percent_of_their_mean_size": 37.0}}}, {"quantity": "the reaction energy, in eV", "methods_and_checks": ["Plane-wave PAW DFT on slabs in VASP 6.6.1, with no zero-point terms. A learned potential proposed the structures, r²SCAN+rVV10 converged them, and any other method is a single point on those. Where 17 saddles from the same search were set against experiments, mostly for small molecules on silicon and metals, r²SCAN+rVV10's energy from the gas was off by 0.38 eV on average (70% of their mean size), and too low in 16. Against seven measured activation energies of eliminations from silanes, halodisilanes and germanes in the gas, r²SCAN+rVV10 with zero-point terms was off by 0.18 eV on average (8%), and missed our mark on the changes between like reactions (0.28 eV off, or about 100% of their mean size). On those molecules ωB97M-V (7%) and CCSD(T) (5%) met our marks. The highest step of one atom's removal didn't predict the measured activation energies of eight whole etches of Si and SiO₂, and missed our mark. Three of those, all by halogens or their atoms, had a stage for which no path to a stable product was found, and the other five were off by 0.8 eV on average (about 80%). These checks, and any counts of repeated searches, are from calculations in our DFT code, another code. The quickest 26 of 28 steps that were searched afresh in both codes had the same sort of outcome, though in one a search found only a part of the path. Their r²SCAN+rVV10 barriers and other energies differed by a mean 0.018 eV (under 2%), and by at most 0.05 eV but for two reaction energies (0.13 and 0.28 eV), whose searches probably found different products. The other 2 weren't compared. RPBE has no dispersion term, so can put a state that dispersion binds, as it does a large adsorbed molecule, far too high. The methods' agreement is therefore also counted without it. A value “on a cluster” is a hybrid's on the slab, corrected to the named method on a cluster that is cut from it, and so isn't independent of that hybrid's."], "members": [{"member": "HCl", "note": "Its own record lists a doubt. Its path ends with the new Cl under its Si, pointing into the solid, and any barrier to the etchant's getting there wasn't calculated. It's to the lowest product found. The path's own is +1.43 eV in r²SCAN+rVV10. ", "r²SCAN+rVV10": -0.39, "HSE06-D3(BJ)": -0.38, "rev-vdW-DF2": -0.39, "RPBE": -0.13}, {"member": "HF", "note": "Its own record lists a doubt. It's to the lowest product found, which is at another bond or site than the path. The path's own is +0.45 eV in r²SCAN+rVV10.", "r²SCAN+rVV10": -1.02, "HSE06-D3(BJ)": -0.87, "rev-vdW-DF2": -0.94, "RPBE": -0.65}, {"member": "H₂O", "note": "Its own record lists a doubt. It's to the lowest product found. The path's own is -0.13 eV in r²SCAN+rVV10.", "r²SCAN+rVV10": -0.2, "HSE06-D3(BJ)": -0.12, "rev-vdW-DF2": -0.13, "RPBE": 0.12}], "agreement": {"margin": 0.03, "all methods but RPBE": {"on_each_member's_sign": {"agree": 3, "disagree": 0}, "on_each_pair's_order": {"agree": 3, "disagree": 0}}, "all methods": {"on_each_member's_sign": {"agree": 2, "disagree": 1}, "on_each_pair's_order": {"agree": 3, "disagree": 0}}, "HSE06-D3(BJ) against r²SCAN+rVV10": {"on_each_member's_sign": {"agree": 3, "disagree": 0}, "on_each_pair's_order": {"agree": 3, "disagree": 0}, "mean_difference": 0.08, "mean_absolute_difference_as_percent_of_the_mean_size": 14.9, "mean_absolute_difference_in_changes_between_members_as_percent_of_their_mean_size": 17.1}, "rev-vdW-DF2 against r²SCAN+rVV10": {"on_each_member's_sign": {"agree": 3, "disagree": 0}, "on_each_pair's_order": {"agree": 3, "disagree": 0}, "mean_difference": 0.05, "mean_absolute_difference_as_percent_of_the_mean_size": 9.3, "mean_absolute_difference_in_changes_between_members_as_percent_of_their_mean_size": 9.8}, "RPBE against r²SCAN+rVV10": {"on_each_member's_sign": {"agree": 2, "disagree": 1}, "on_each_pair's_order": {"agree": 3, "disagree": 0}, "mean_difference": 0.317, "mean_absolute_difference_as_percent_of_the_mean_size": 59.0, "mean_absolute_difference_in_changes_between_members_as_percent_of_their_mean_size": 13.4}}}]}